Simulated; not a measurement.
{"formula": "C14H10Br2Cu2N4", "space_group": "C2/c", "property": "Bader charges", "method": {"name": "r²SCAN+rVV10, with Bader's analysis of the density", "program": "our DFT code", "known_error": "In our tests on over 100 crystals, our DFT code's and VASP's mean charges of an element differed by 0.01 e in the median, and by about 0.3 e at most, in perchlorates, where our DFT code's match a calculation with all the electrons."}, "notes": ["Sites are numbered by element in the order of the structure's list, and are given only where an element's atoms differ by 0.05 e or more.", "A Bader charge is not an oxidation state: in a salt it's usually smaller, and in an alloy it also counts how the atoms share the space.", "Our own script averages the atoms' charges, and gives any maximum of the density on a bond between two like atoms of a non-metal or metalloid to those atoms.", "The remaining notes are on the crystal's structure and ground state.", "r²SCAN binds monovalent Cu in halides too weakly against divalent Cu and the metal, by 0.3 to 0.5 eV for each Cu atom in our tests against measurement. So it makes the real CuCl, CuBr and CuI unstable, and halides with less Cu too stable.", "r²SCAN+rVV10 puts Cu's and Ag's filled d levels too high, so such a compound's gap is typically 0.6 to 1.1 eV too narrow, and can close."], "structure": {"cell": {"a": 10.616, "b": 16.894, "c": 9.164, "beta": 112.8}, "sites": [["Cu", "8f", 0.02, 0.1578, 0.1233], ["C", "8f", 0.0017, 0.0735, 0.8263], ["C", "8f", 0.0206, 0.2098, 0.8331], ["C", "8f", 0.0727, 0.2777, 0.9394], ["C", "8f", 0.1266, 0.3252, 0.1937], ["C", "8f", 0.1272, 0.3452, 0.8986], ["C", "8f", 0.1727, 0.3963, 0.1576], ["C", "8f", 0.1733, 0.4062, 0.0072], ["N", "8f", 0.0194, 0.1408, 0.9076], ["N", "8f", 0.0735, 0.268, 0.0862], ["H", "8f", -0.0045, 0.0185, 0.884], ["H", "8f", 0.1308, 0.3131, 0.3117], ["H", "8f", 0.1349, 0.3496, 0.7846], ["H", "8f", 0.2095, 0.4423, 0.2465], ["H", "8f", 0.2132, 0.4601, 0.9774], ["Br", "8f", 0.1952, 0.1108, 0.3757]], "relaxed_in": "r²SCAN+rVV10", "starting_structure": "a measured one from the Crystallography Open Database"}, "values": {"mean_charges_e": {"Cu": 0.66, "C": 0.3, "N": -1.29, "H": 0.09, "Br": -0.59}, "charges_of_unlike_sites_e": {"C1": 0.56, "C2": 0.52, "C3": 0.51, "C4": 0.53, "C5": -0.02, "C6": -0.02, "C7": -0.02}, "mean_basin_volumes_Å3": {"Cu": 13.9, "C": 10.0, "N": 13.0, "H": 6.4, "Br": 39.1}}, "ground_state": {"method": "r²SCAN+rVV10", "program": "our DFT code", "energy_above_hull_meV_per_atom": 246, "magnetic_order": "none"}, "notes_on_the_results": {"notes": ["The basins leave out 5% of the cell, where the density is under 0.001 electrons per bohr³."]}, "run_times": {"this_property": ["Our DFT code, r²SCAN+rVV10 single point with Bader charges (64 atoms, 60 k-points): 48 s on 16 vCPUs (AMD EPYC)."]}}